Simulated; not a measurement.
{"formula": "VNi14Si", "space_group": "P4/mmm", "property": "Bader charges", "method": {"name": "r²SCAN, with Bader's analysis of the density", "program": "our DFT code", "known_error": "In our tests on over 100 crystals, our DFT code's and VASP's mean charges of an element differed by 0.01 e in the median, and by about 0.3 e at most, in perchlorates, where our DFT code's match a calculation with all the electrons."}, "notes": ["Sites are numbered by element in the order of the structure's list, and are given only where an element's atoms differ by 0.05 e or more.", "A Bader charge is not an oxidation state: in a salt it's usually smaller, and in an alloy it also counts how the atoms share the space.", "Our own script averages the atoms' charges, and gives any maximum of the density on a bond between two like atoms of a non-metal or metalloid to those atoms.", "Electrons between the atoms, as in an electride, count as an atom's unless the density has a maximum there.", "The remaining notes are on the crystal's structure and ground state.", "r²SCAN can give a metal moments that are too large, or that the real one lacks, and can choose the wrong order."], "structure": {"cell": {"a": 4.941, "c": 6.941}, "sites": [["V", "1a", 0, 0, 0], ["Ni", "1b", 0, 0, 0.5], ["Ni", "1d", 0.5, 0.5, 0.5], ["Ni", "2e", 0, 0.5, 0.5], ["Ni", "2f", 0, 0.5, 0], ["Ni", "8r", 0.2514, 0.2514, 0.2488], ["Si", "1c", 0.5, 0.5, 0]], "relaxed_in": "r²SCAN", "starting_structure": "a calculated one from the Alexandria database"}, "values": {"mean_charges_e": {"V": 1.14, "Ni": -0.11, "Si": 0.44}, "charges_of_unlike_sites_e": {"Ni1": 0.05, "Ni2": -0.02, "Ni3": -0.01, "Ni4": -0.23, "Ni5": -0.14}, "mean_basin_volumes_Å3": {"V": 8.9, "Ni": 10.7, "Si": 10.8}}, "ground_state": {"method": "r²SCAN", "program": "our DFT code", "energy_above_hull_meV_per_atom": 33, "magnetic_order": "ferrimagnetic"}, "run_times": {"this_property": ["Our DFT code, r²SCAN single point with Bader charges (16 atoms, 1,280 k-points, spin-polarised): 2.8 min on 16 vCPUs (Intel Xeon)."]}}